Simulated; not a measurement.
{"material": "amorphous Ge₂₆Se₃₈Te₃₆", "family": "selector and phase-change alloys", "design": {"base": "Ge", "second": "Te", "second_percent": 36, "third": "Se", "third_percent": 38, "fourth": null, "fourth_percent": 0}, "nominal_atomic_percent": {"Ge": 26.0, "Se": 38.0, "Te": 36.0}, "method": "One cell of this glass, which learned potentials quenched from the melt and DFT then relaxed. One cell's values scatter about the glass's. The melts were cooled under a load, which was chosen to bring six trial glasses near their measured densities. So fast a quench leaves more disorder than a real glass has, and the composition may really crystallise or unmix. VASP then calculated the cells in r²SCAN+rVV10 at one k-point, without spin. A learned potential proposes how the ions follow a strain or a field, and directions in which it slides are pinned. That can leave one cell's modulus a fifth too high. The moduli are Voigt's averages, an upper bound. Neighbours are counted within 0.4 Å of the sum of their covalent radii but not across four-membered rings, and their means are over the atoms. The mean bond length averages each kind of bond's median. The formation energy is from the elements' crystals and molecules, with no correction. The electrons' responses are plain r²SCAN's. The spectrum is of independent electrons on a finer mesh, with the empty bands raised by HSE06's shift. Tauc's line is fitted where α is 100,000 to 400,000 per cm. The index is at 1550 nm, from that spectrum alone. The index leaves out the defects' absorption, below the Tauc gap or under 0.25 eV in r²SCAN. A nearly gapless cell's index can be a fifth from the others'.", "check_against_measurements": {"summary": "Against measurements on chalcogenide films and glasses, this method's mean error, and its root-mean-square error in a change, were: density 3% low and 4% (32 cases, and 1 with no value); Young's modulus 14% low and 20% (32 cases); index 7% high and 11% (18 cases); dielectric constant κ 4% high and 24% (8 cases, and 2 with no value); Tauc gap 22% low and 29% (27 cases). Over amorphous materials of all sorts, they were 1% high and 2% for 50 bond lengths, and 1% high and 13% for 53 coordination numbers. Between like materials the Tauc gap did no better than predicting no change. There were too few cases to judge dielectric constant κ. No formation energy or thermal conductivity was compared.", "properties": {"density": {"bar": "met", "least_change_taken_as_resolved": "10%"}, "Young's modulus": {"bar": "missed, with an error in a change of 20%, against a bar of 13% and 44% for predicting no change", "least_change_taken_as_resolved": "22%"}, "refractive index": {"bar": "missed, with an error in a change of 11%, against a bar of 3.5% and 22% for predicting no change", "least_change_taken_as_resolved": "13%"}, "mean bond length": {"bar": "missed, with an error in a change of 2.7% among films, against a bar of 2% and 22% for predicting no change", "least_change_taken_as_resolved": "4%"}, "mean coordination number": {"bar": "missed, with an error in a change of 13% (15% among films), against a bar of 10% and 69% for predicting no change", "least_change_taken_as_resolved": "17%"}}, "failed": {"Tauc gap, between like materials": "an error in a change of 29%, against a bar of 9% and 24% for predicting no change"}}, "atoms_in_the_cell": {"Ge": 26, "Se": 38, "Te": 36}, "density_g_per_cm3": 4.741, "youngs_modulus_gpa": 17.319, "mean_coordination": 2.56, "mean_bond_length_angstrom": 2.518, "formation_energy_ev_per_atom": -0.076, "bulk_modulus_gpa": 12.634, "shear_modulus_gpa": 6.81, "failures": [], "structure_from_the_learned_potential": {"cubic_cell_side_angstrom": 14.861, "positions_angstrom": {"Ge": [[0.326, 2.934, 9.936], [8.608, 10.015, 12.072], [10.046, 8.459, 6.401], [14.271, 7.792, 10.336], [3.038, 12.032, 12.477], [2.21, 11.247, 4.761], [9.819, 11.385, 5.419], [9.22, 7.215, 1.384], [4.525, 5.796, 1.75], [6.518, 12.854, 11.778], [5.533, 1.181, 3.205], [7.517, 8.303, 8.972], [14.513, 12.634, 13.269], [3.932, 3.918, 5.026], [0.514, 14.056, 7.294], [11.363, 5.974, 4.083], [13.259, 14.7, 10.237], [1.302, 8.62, 7.275], [13.784, 3.87, 2.219], [5.513, 10.31, 14.293], [11.147, 0.994, 7.703], [4.793, 9.701, 6.935], [7.5, 0.66, 9.274], [4.518, 6.221, 7.653], [12.044, 6.158, 0.089], [7.465, 3.588, 0.618]], "Se": [[14.164, 9.197, 8.393], [1.171, 9.094, 4.986], [4.538, 11.383, 5.292], [12.08, 7.381, 5.86], [12.757, 4.079, 4.365], [3.506, 1.655, 4.38], [2.313, 11.438, 2.396], [14.164, 3.2, 7.789], [6.756, 10.4, 8.091], [10.707, 10.489, 7.453], [2.953, 9.847, 8.443], [8.639, 6.872, 7.458], [9.365, 8.423, 10.486], [6.38, 12.55, 14.151], [3.679, 0.735, 8.715], [2.651, 3.614, 10.043], [0.603, 0.686, 10.58], [13.403, 13.207, 8.363], [0.947, 11.898, 11.406], [8.447, 11.996, 10.771], [11.678, 1.551, 10.027], [5.049, 3.971, 7.144], [12.128, 3.833, 0.509], [5.621, 4.929, 3.674], [11.291, 12.057, 3.603], [5.413, 13.681, 2.911], [11.856, 7.4, 2.185], [8.772, 9.391, 4.612], [13.029, 5.844, 9.683], [5.035, 7.629, 5.826], [4.658, 11.82, 10.738], [3.196, 10.087, 13.846], [14.742, 1.72, 2.26], [0.639, 13.034, 5.108], [9.356, 14.233, 8.484], [6.622, 8.909, 12.726], [6.625, 0.328, 11.491], [14.203, 10.792, 14.811]], "Te": [[10.317, 10.76, 13.875], [5.319, 2.068, 0.695], [9.076, 2.564, 13.763], [1.691, 5.252, 4.997], [14.144, 7.338, 13.981], [9.662, 3.213, 7.343], [9.045, 2.887, 2.739], [7.897, 13.072, 2.95], [0.677, 14.769, 14.312], [0.605, 5.774, 1.634], [7.429, 1.951, 4.857], [8.432, 13.556, 5.726], [0.532, 1.61, 6.255], [2.702, 13.272, 8.472], [12.339, 0.663, 1.716], [11.86, 14.522, 4.213], [5.762, 0.126, 7.369], [3.369, 8.115, 2.037], [8.089, 3.171, 9.577], [5.553, 6.863, 9.941], [2.74, 3.575, 12.6], [6.593, 5.986, 0.123], [8.847, 5.491, 4.202], [2.778, 6.349, 13.1], [3.332, 14.092, 14.061], [9.883, 6.57, 13.674], [13.816, 4.379, 11.604], [5.844, 9.468, 1.87], [2.827, 3.894, 1.076], [12.257, 13.391, 12.25], [12.853, 9.021, 12.124], [8.983, 0.457, 0.812], [2.047, 7.554, 10.791], [14.604, 11.826, 2.206], [9.07, 9.955, 1.272], [1.8, 6.009, 7.734]]}}, "structure_relaxed_by_dft": {"cubic_cell_side_angstrom": 14.92, "positions_angstrom": {"Ge": [[0.488, 2.96, 9.958], [8.606, 9.981, 12.045], [10.055, 8.476, 6.415], [14.226, 7.722, 10.43], [3.101, 12.044, 12.477], [2.2, 11.344, 4.725], [10.051, 11.503, 5.551], [9.273, 7.464, 1.493], [4.479, 5.848, 1.797], [6.576, 12.847, 11.756], [5.501, 1.186, 3.211], [7.464, 8.314, 8.905], [14.632, 12.653, 13.307], [3.945, 3.884, 5.061], [0.641, 14.16, 7.293], [11.334, 5.981, 4.13], [13.471, 14.784, 10.215], [1.226, 8.696, 7.315], [13.721, 3.875, 2.237], [5.542, 10.318, 14.331], [11.235, 0.805, 7.688], [4.728, 9.722, 6.927], [7.641, 0.611, 9.326], [4.483, 6.241, 7.634], [11.999, 6.213, 0.131], [7.378, 3.615, 0.642]], "Se": [[14.138, 9.142, 8.47], [0.917, 9.322, 5.071], [4.523, 11.394, 5.275], [12.073, 7.295, 5.976], [12.731, 4.072, 4.402], [3.494, 1.617, 4.455], [2.313, 11.516, 2.362], [14.266, 3.215, 7.856], [6.709, 10.417, 8.032], [10.57, 10.44, 7.646], [2.896, 9.912, 8.459], [8.524, 6.895, 7.318], [9.281, 8.324, 10.455], [6.431, 12.553, 14.139], [3.772, 0.668, 8.858], [2.832, 3.615, 10.058], [0.77, 0.69, 10.547], [13.593, 13.277, 8.339], [0.991, 11.89, 11.441], [8.43, 11.91, 10.664], [11.814, 1.505, 9.982], [5.078, 4.002, 7.165], [12.011, 3.884, 0.584], [5.604, 4.884, 3.676], [12.147, 12.361, 4.702], [5.291, 13.738, 2.941], [11.884, 7.445, 2.253], [9.11, 9.54, 4.506], [13.033, 5.708, 9.898], [4.889, 7.658, 5.783], [4.722, 11.774, 10.741], [3.223, 10.094, 13.864], [14.716, 1.733, 2.193], [0.901, 13.337, 5.026], [9.433, 14.175, 8.5], [6.653, 8.874, 12.795], [6.756, 0.27, 11.546], [14.242, 10.868, 14.893]], "Te": [[10.297, 10.918, 13.78], [5.223, 2.1, 0.71], [8.981, 2.637, 13.815], [1.717, 5.258, 5.029], [14.107, 7.378, 14.081], [9.754, 3.028, 7.192], [9.041, 2.819, 2.691], [7.754, 13.087, 2.906], [0.751, 14.79, 14.288], [0.483, 5.802, 1.701], [7.44, 1.936, 4.87], [8.416, 13.511, 5.656], [0.721, 1.714, 6.371], [2.771, 13.285, 8.505], [12.401, 0.574, 1.774], [11.787, 14.884, 4.398], [5.85, 0.218, 7.435], [3.386, 8.219, 2.104], [8.326, 3.113, 9.526], [5.487, 6.92, 9.922], [2.837, 3.644, 12.621], [6.54, 6.032, 0.18], [8.832, 5.478, 4.133], [2.911, 6.423, 13.073], [3.423, 14.079, 14.077], [9.834, 6.737, 13.821], [14.117, 4.314, 11.731], [5.81, 9.576, 1.894], [2.74, 3.974, 1.122], [12.436, 13.531, 12.24], [12.843, 9.031, 12.164], [8.812, 0.457, 0.748], [1.935, 7.563, 10.805], [14.671, 11.972, 2.185], [9.174, 10.205, 1.209], [1.755, 6.043, 7.741]]}}, "run_times": ["melt and quench on a learned NEP in LAMMPS, and an anneal on PET-MAD-S 1.6, 6 runs (100 atoms): 709 to 815 s each on 4 vCPUs (Intel Xeon).", "r²SCAN+rVV10 relaxation in VASP, 6 runs (100 atoms): 393 to 2,491 s each on 16 vCPUs (AMD EPYC, Intel Xeon).", "r²SCAN response to a field in VASP, 3 runs (100 atoms): 2,016 to 7,614 s each on 16 vCPUs (AMD EPYC, Intel Xeon).", "r²SCAN+rVV10 force constants in VASP, 3 runs (100 atoms): 587 to 765 s each on 16 vCPUs (Intel Xeon).", "r²SCAN+rVV10 elastic constants in VASP, 6 runs (100 atoms): 893 to 1,590 s each on 16 vCPUs (AMD EPYC).", "HSE06 levels in VASP, 4 runs (100 atoms): 153 to 270 s each on 16 vCPUs (AMD EPYC, Intel Xeon).", "r²SCAN optical spectrum in VASP, 4 runs (100 atoms): 641 to 895 s each on 16 vCPUs (AMD EPYC, Intel Xeon).", "r²SCAN response to a field in VASP, with no result: 5,941 s on 16 vCPUs (AMD EPYC)."]}